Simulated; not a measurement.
{"formula": "C24H26Cl2CoN4O16", "space_group": "P-1", "property": "magnetic ordering temperature, exchange couplings and magnons", "method": {"name": "r²SCAN+rVV10 fit to collinear orders' energies, with a classical Monte Carlo", "program": "The DFT code and UppASD 6.0.2", "known_error": "On insulators in our tests, it came within a quarter of the measured ordering temperature for 8 of 17, and was mostly too high."}, "notes": ["These values belong to the calculated collinear order, which may well not be the real one, and another order would have others.", "The couplings are from the energies of collinear orders, with the relaxed crystal held. 14 runs were made, in cells of up to 146 atoms. The k-meshes have 8 to 9 points.", "The model leaves out anisotropy, which can hold a collinear order against a small gain.", "The Curie–Weiss temperature is much rougher than an ordering temperature, and can have the wrong sign where couplings compete.", "A coupling's neighbours are the number of such pairs that an atom of its first site has, on average.", "With the same couplings, quantum spins S would have mean-field and Curie–Weiss temperatures (S + 1)/S times as large as these classical ones.", "The remaining notes are on the crystal's structure and ground state.", "Without a U, the gap in r²SCAN+rVV10 of a compound with moments on an open d shell can be several times too narrow.", "r²SCAN+rVV10 can choose the wrong magnetic order, or give one to a crystal that really has none."], "caution": "Some of these results are doubtful; see the notes after them.", "structure": {"cell": {"a": 8.527, "b": 8.547, "c": 10.936, "alpha": 84.38, "beta": 84.36, "gamma": 61.09}, "sites": [["N", "2i", 0.064, 0.3232, 0.9827], ["N", "2i", 0.0914, 0.9729, 0.2645], ["H", "2i", 0.0836, 0.5629, 0.6535], ["H", "2i", 0.1439, 0.6659, 0.897], ["H", "2i", 0.1744, 0.295, 0.4768], ["H", "2i", 0.1848, 0.0194, 0.7392], ["H", "2i", 0.2139, 0.0985, 0.1596], ["H", "2i", 0.2722, 0.2593, 0.7678], ["H", "2i", 0.3444, 0.6219, 0.6062], ["H", "2i", 0.3151, 0.6905, 0.0704], ["H", "2i", 0.3696, 0.3915, 0.8056], ["H", "2i", 0.3647, 0.7981, 0.9635], ["H", "2i", 0.4077, 0.1907, 0.8935], ["H", "2i", 0.4827, 0.7782, 0.478], ["H", "2i", 0.4659, 0.9905, 0.2995], ["Co", "1a", 0, 0, 0], ["C", "2i", 0.0876, 0.6473, 0.5739], ["C", "2i", 0.0852, 0.8664, 0.3667], ["C", "2i", 0.0828, 0.5885, 0.9417], ["C", "2i", 0.0642, 0.1638, 0.603], ["C", "2i", 0.0594, 0.2736, 0.5002], ["C", "2i", 0.1505, 0.4103, 0.9238], ["C", "2i", 0.2316, 0.6783, 0.5481], ["C", "2i", 0.2327, 0.7899, 0.4444], ["C", "2i", 0.2231, 0.0151, 0.2422], ["C", "2i", 0.3095, 0.3086, 0.8424], ["C", "2i", 0.3725, 0.8337, 0.4178], ["C", "2i", 0.3644, 0.9491, 0.3196], ["O", "2i", 0.0411, 0.9625, 0.8137], ["O", "2i", 0.1276, 0.154, 0.9645], ["O", "2i", 0.1717, 0.4728, 0.2165], ["O", "2i", 0.2116, 0.0856, 0.668], ["O", "2i", 0.265, 0.7986, 0.0158], ["O", "2i", 0.4263, 0.3045, 0.3342], ["O", "2i", 0.4328, 0.2335, 0.1291], ["O", "2i", 0.4354, 0.5001, 0.1687], ["Cl", "2i", 0.3649, 0.3781, 0.2137]], "relaxed_in": "r²SCAN+rVV10", "starting_structure": "a measured one from the Crystallography Open Database"}, "values": {"curie_temperature_K": null, "mean_field_temperature_K": null, "curie_weiss_temperature_K": 1.3, "model_keeps_the_order": false, "magnon_bandwidth_meV": null, "mean_spins_with_what_they_induce_μB": {"Co": 3.0}, "chief_couplings": [{"pair": "Co–Co", "distance_Å": 8.55, "neighbours": 2, "J_meV": 0.17}, {"pair": "Co–Co", "distance_Å": 10.94, "neighbours": 2, "J_meV": -0.01}]}, "ground_state": {"method": "r²SCAN+rVV10", "program": "dft", "energy_above_hull_meV_per_atom": 508, "magnetic_order": "ferromagnetic", "kind_of_order_is_decided_in_this_method": false}, "notes_on_the_results": {"notes": ["They are fitted to E = −Σ J e·e over pairs of unit vectors, so a positive J favours parallel spins. There are 4 couplings, out to 10.9 Å, which take in those of longer bonds. Of the couplings, 2 are too small to tell from none, and taken as none. The fit misses the energies by 0.01 meV per spin, where those energies span 0.36 meV per spin.", "All of one atom's couplings add up to: Co +0.33 meV.", "Cooled in UppASD, the model ends in a spiral or canted state, 0.01 meV per spin below this order. That gain is 7.1% of the cooled state's energy. In that state the Co–Co pairs at 10.94 Å that are parallel in this order have a mean cosine of −1.00.", "In a classical Monte Carlo (UppASD) the cooled state orders at 0.25 K, against 1.4 K in mean field. Since that state isn't the collinear order that was calculated, neither of its temperatures is given as a value. In one direction its order has next to no stiffness, since its layers or chains are hardly coupled or since couplings cancel, and a lone layer or chain of such spins never quite orders. So the Monte Carlo's figure is only an estimate: the temperature at which the order spreads across the finite sample that was simulated, or across one of its layers. Whether and where the real crystal orders would depend on its anisotropy and on quantum fluctuations, which are left out.", "The remaining notes are on the crystal's structure and ground state.", "The crystal's relaxation moved far from the starting structure.", "Its volume ends 6% smaller than in the measured structure from which it began. The calculation leaves out thermal and zero-point expansion.", "The magnetic order is undecided, since the lowest states are too close to rank with confidence. The spins lie 8.5 Å or more apart and hardly couple, so they would be paramagnetic at all but the lowest temperatures."]}, "run_times": {"this_property": ["r²SCAN+rVV10 single point, 14 runs (146 atoms, spin-polarised): from 33 s to 52 s (both of those: 8 k-points) on 16 vCPUs (AMD EPYC), summing to 9.8 min.", "UppASD, classical Heisenberg Monte Carlo temperature scan with the model's ground state (1 spin and 2 couplings per cell, supercells of some thousands of spins): 34 s on 16 vCPUs (AMD EPYC).", "Together these used 2.8 vCPU-hours."]}}